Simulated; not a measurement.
{"formula": "PtTeSe4", "space_group": "C2/m", "property": "point defect", "of": {"defect": "Te on Pt's site"}, "method": {"name": "DD-RSH-CAM supercell at one k-point, with the atoms held where r²SCAN+rVV10 left them after a search in PBEsol, and corrected for its size", "program": "VASP 6.6.1, with our DFT code for the band gap and the permittivities, and pydefect 0.10.1 for the correction"}, "notes": ["Only the nearest neighbours are listed, so longer bonds may be left out.", "The remaining notes are on the crystal's structure and ground state.", "Without spin–orbit coupling, a narrow gap in r²SCAN+rVV10 of a compound of Sb, Te, Hg or Tl can be too wide as well as too narrow."], "caution": "Some of these results are doubtful; see the notes after them.", "values": {"host_band_gap_eV": 0.32, "stable_charges": [0], "further_charges_may_be_stable": true, "transition_levels": []}, "structure": {"cell": {"a": 12.075, "b": 3.797, "c": 6.588, "beta": 101.02}, "sites": [["Pt", "2a", 0, 0, 0], ["Te", "2d", 0, 0.5, 0.5], ["Se", "4i", 0.1329, 0, 0.3474], ["Se", "4i", 0.3791, 0, 0.0923]], "relaxed_in": "r²SCAN+rVV10", "starting_structure": "a calculated one from the Open Quantum Materials Database"}, "ground_state": {"method": "r²SCAN+rVV10", "program": "our DFT code", "energy_above_hull_meV_per_atom": 63, "magnetic_order": "none"}, "notes_on_the_results": {"notes": ["Charges from +2 to 0 were calculated, in a supercell of 48 atoms whose images lie 10.1 Å apart. There, at one mean-value k-point, away from Γ, VASP relaxed ten defect structures with PBEsol, and then, with r²SCAN+rVV10, the best at each charge that the defect held. A relaxation stops, often at its first step in the second functional, once it is predicted to gain under 4 meV more in the first or 8 meV in the second, and that gain is counted. One that runs out of steps may have up to 50 meV left. The size correction (after Kumagai and Oba) uses a static permittivity of 13 to 63 by axis, from our DFT code's perturbation theory with r²SCAN. That functional gives this crystal a direct gap of only 0.40 eV, so the permittivity is a rough one, from a coarse k-mesh that avoids the points of high symmetry.", "VASP then ran DD-RSH-CAM on one of the defect's structures and on the perfect cell, with the atoms held. Those are the states that were stable in r²SCAN or might become so, and the hybrid hasn't tested any other charge. The valence-band top is the perfect cell's highest level, moved by r²SCAN's step from its k-point to the true top, and the gap of 0.3 eV is DD-RSH-CAM's by our DFT code. These values leave out spin–orbit coupling, which widens the ground state's gap by 0.02 eV. DD-RSH-CAM's share of exact exchange falls from 100% at short range to 5% at long range, which is the inverse of the crystal's electronic permittivity, and is half way between at 0.4 Å. Where a band edge is made of d levels whose shell isn't full, DD-RSH-CAM's gap can be far too wide: by 1 to 3 eV in the monoxides from MnO to NiO (Liu et al., 2020, J. Phys.: Condens. Matter 32, 015502). In our tests it is 0.7 eV too wide in TiO₂, whose shell is empty, and in LiCoO₂, whose cobalt has no moment, it is 6.5 eV where HSE06 gives 4.2.", "The defect is neutral at every Fermi level, with no level found in the gap. No positive state was found to be stable in the gap. No negative state was found to be stable in the gap.", "Counting from the valence-band top, the study from r²SCAN+rVV10's energies, in HSE06's gap of 0.4 eV, has no level in the gap.", "At a charge of 0, it has 6 Se at 2.80 to 2.83 Å, where Pt had 6 Se at 2.54 Å.", "No run was made at a negative charge, since the search stops where PBEsol shows no level of the defect's own for more electrons, so such a state isn't ruled out.", "The remaining notes are on the crystal's structure and ground state.", "The crystal's relaxation began in space group P-1 with 6 atoms in the primitive cell, and ended within 0.03 Å of the higher symmetry of space group C2/m."], "on_the_method": {"known_error": "This sort of defect wasn't checked systematically, but donors' levels deeper than 0.1 eV were 0.4 eV from measured ones on average, and anion vacancies' 0.2 eV."}}, "run_times": {"this_property": ["Our DFT code, r²SCAN DFPT permittivity and Born charges with their ground state, 2 runs (6 atoms): 91 s (72 k-points) and 16 min (288 k-points, 2,160-point k-mesh for the field's response in a reduced basis, 5,376-point k-mesh for the sum of the electric susceptibility) on 16 vCPUs.", "Our DFT code, RPA@r²SCAN dielectric matrix at one q-point with its ground state (6 atoms, 4 k-points, 1,331 empty bands, 150 eV screening cutoff): 26 s on 16 vCPUs (Intel Xeon).", "Our DFT code, DD-RSH-CAM single point, 2 runs (6 atoms, 112 k-points): 98 s to 2.3 min each on 16 vCPUs.", "Our DFT code, DD-RSH-CAM's screened stand-in single point with band energies, 3 runs (6 atoms, 112 k-points): from 3.1 min (bands at 9 k-points) to 4.9 min (bands at 15 k-points) on 16 vCPUs (Intel Xeon), summing to 12 min.", "Our DFT code, r²SCAN single point, 2 runs (6 atoms): 6 s (72 k-points) and 15 s (288 k-points) on 4 vCPUs (AMD EPYC).", "Our DFT code, r²SCAN single point with band energies (6 atoms, 160 k-points, bands at 390 k-points): 10 s on 16 vCPUs (AMD EPYC).", "Our DFT code, r²SCAN single point with band energies, 2 runs (6 atoms, 160 k-points): 14 s (bands at 91 k-points) and 14 s (bands at 90 k-points) on 4 vCPUs (AMD EPYC).", "Our DFT code, HSE06 single point with band energies, 3 runs (6 atoms, 112 k-points): from 3.0 min (bands at 9 k-points) to 4.0 min (bands at 14 k-points) on 16 vCPUs (AMD EPYC), summing to 10 min.", "Our DFT code, HSE06 single point (6 atoms, 112 k-points): 87 s on 16 vCPUs (AMD EPYC).", "Our DFT code, r²SCAN single point with band energies (6 atoms, 128 k-points, bands at 4 k-points): 10 s on 4 vCPUs (AMD EPYC).", "Our DFT code, r²SCAN DFPT Γ-point phonons with their ground state (6 atoms, 72 k-points): 4.5 min on 16 vCPUs (AMD EPYC).", "pydefect, finite-size charge corrections, 5 runs: 2 to 4 s each on 4 vCPUs, summing to 13 s.", "Its runs, timed or not, include those on the perfect crystal, and the semilocal search for the defect's structures."]}}